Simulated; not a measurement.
{"formula": "Zn2GaPN4", "space_group": "I-4", "property": "surface energy and band edges", "of": {"face": "(1 1 0)", "terminations": ["N, with ZnGa at 0.23 Å beneath it as cut", "ZnPN2, with N at 1.35 Å beneath it as cut"]}, "method": {"name": "r²SCAN on a slab", "program": "dft"}, "notes": ["The cut breaks 7.5 Zn–N (2.02 to 2.05 Å), 3.7 Ga–N (1.93 Å) and 3.7 P–N (1.66 Å) bonds per nm², for the two new faces together.", "The slab's two sides differ, so its energy and stress are their means, and any pair of numbers is in the order of the terminations.", "The slab is bare and stoichiometric. A learned potential (PET-OMat) chose its cut.", "The remaining notes are on the crystal's structure and ground state.", "The gap in r²SCAN is typically 20 to 30% too narrow, by our tests."], "caution": "Some of these results are doubtful; see the notes after them.", "values": {"mean_surface_energy_J_per_m2": null, "ionisation_energy_eV": null, "electron_affinity_eV": null}, "structure": {"cell": {"a": 4.471, "c": 8.479}, "sites": [["Zn", "2a", 0, 0, 0], ["Zn", "2c", 0, 0.5, 0.25], ["Ga", "2b", 0, 0, 0.5], ["P", "2d", 0, 0.5, 0.75], ["N", "8g", 0.2047, 0.2784, 0.6363]], "relaxed_in": "r²SCAN", "starting_structure": "a calculated one from the Alexandria database", "slab": {"atoms": 48, "thickness_A": 19.0, "surface_cell": {"a": 5.29, "b": 5.29, "gamma": 106.6}}}, "ground_state": {"method": "r²SCAN", "program": "dft", "energy_above_hull_meV_per_atom": 12, "magnetic_order": "none"}, "notes_on_the_results": {"notes": ["As cut, the slab has an electric field inside, from a polar cut or from charge that passes between its sides, and it wasn't relaxed. Another termination of this face needn't have one. Such a field tilts a slab's levels, and makes its energy depend on its thickness. So its figures are unreliable, and none is given as a value.", "The remaining notes are on the crystal's structure and ground state.", "The crystal lies 12 meV per atom above another structure of this formula, one from our own calculations in space group Pc."], "on_the_method": {"known_error": "None applies, since it gives no value."}}, "run_times": {"this_property": ["The learned potential PET-OMat, first guess at the structure, which DFT may not use (8 atoms): 13 s on 4 vCPUs (AMD EPYC).", "The learned potential PET-OMat, screening and relaxations of candidate slabs, 4 runs (at most 128 atoms): from 60 s (1 face) to 7.7 min (14 faces) on 16 vCPUs (AMD EPYC), summing to 11 min.", "r²SCAN single point, 25 runs: from 22 s (40 atoms, 25 k-points, cell with vacuum) to 5.2 min (80 atoms, 77 k-points, cell with vacuum) on 16 vCPUs, summing to 33 min.", "r²SCAN single point, 8 runs: from 7 s (8 atoms, 128 k-points) to 29 s (64 atoms, 4 k-points, cell with vacuum) on 4 vCPUs, summing to 2.4 min.", "r²SCAN relaxation in a fixed cell, 11 runs (cell with vacuum): from 12 s (24 atoms, 16 k-points, 5 steps) to 2.5 min (80 atoms, 35 k-points, 5 steps) on 16 vCPUs (AMD EPYC), summing to 9.7 min.", "HSE06 single point with band energies (8 atoms, 5×5×5 k-mesh, bands at 3 k-points): 10 s on 16 vCPUs (AMD EPYC).", "r²SCAN single point with band energies, 2 runs (8 atoms, bands at 1 k-point): 6 s (75 k-points) and 7 s (5×5×5 k-mesh) on 4 vCPUs (Intel Xeon).", "r²SCAN single point with band energies (96 atoms, 12 k-points, bands at 16 k-points, cell with vacuum): 80 s on 16 vCPUs (AMD EPYC).", "HSE06 single point, 4 runs (cell with vacuum): from 4.3 min (24 atoms, 25 k-points) to 39 min (48 atoms, 12 k-points) on 16 vCPUs (AMD EPYC), summing to 80 min.", "Together these used 36 vCPU-hours.", "These runs were for 6 cuts of its faces together."]}}